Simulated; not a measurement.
{"formula": "BaPt2In9", "space_group": "P6/mmm", "property": "Bader charges", "method": {"name": "r²SCAN, with Bader's analysis of the density", "program": "our DFT code", "known_error": "In our tests on over 100 crystals, our DFT code's and VASP's mean charges of an element differed by 0.01 e in the median, and by about 0.3 e at most, in perchlorates, where our DFT code's match a calculation with all the electrons."}, "notes": ["Sites are numbered by element in the order of the structure's list, and are given only where an element's atoms differ by 0.05 e or more.", "A Bader charge is not an oxidation state: in a salt it's usually smaller, and in an alloy it also counts how the atoms share the space.", "Our own script averages the atoms' charges, and gives any maximum of the density on a bond between two like atoms of a non-metal or metalloid to those atoms.", "Electrons between the atoms, as in an electride, count as an atom's unless the density has a maximum there.", "The values leave out spin–orbit coupling."], "values": {"mean_charges_e": {"Ba": 1.28, "Pt": -1.3, "In": 0.15}, "charges_of_unlike_sites_e": {"In1": 0.38, "In2": 0.03}, "mean_basin_volumes_Å3": {"Ba": 32.4, "Pt": 24.0, "In": 25.4}}, "structure": {"cell": {"a": 9.025, "c": 4.383}, "sites": [["Ba", "1a", 0, 0, 0], ["Pt", "2c", "1/3", "2/3", 0], ["In", "3f", 0.5, 0, 0], ["In", "6m", 0.2057, 0.4114, 0.5]], "relaxed_in": "r²SCAN", "starting_structure": "a calculated one from the Alexandria database"}, "ground_state": {"method": "r²SCAN", "program": "our DFT code", "energy_above_hull_meV_per_atom": 99, "magnetic_order": "none"}, "run_times": {"this_property": ["Our DFT code, r²SCAN single point with Bader charges (12 atoms, 396 k-points): 76 s on 4 vCPUs (Intel Xeon)."]}}